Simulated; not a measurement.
{"formula": "Sr3InGa", "space_group": "Cmcm", "property": "magnetic moments under pressure", "method": {"name": "r²SCAN, from cells of slightly less and more volume with the shape and atoms relaxed, at 0 K", "program": "dft", "known_error": "In our tests of r²SCAN on three strongly magnetic metals, the net moment's fall with pressure was within 12% of the measured one in two of them, but three times too small in YFe₂, and in 29 crystals whose d ln m/d ln V was 1 or more, another meta-GGA found no magnetic order in half, and typically differed by a factor of two in the rest."}, "caution": "The crystal's structure or ground state is in some doubt; see the notes after the results.", "structure": {"cell": {"a": 5.667, "b": 22.771, "c": 5.64}, "sites": [["Sr", "4c", 0, 0.0774, 0.25], ["Sr", "4c", 0, 0.25, 0.25], ["Sr", "4c", 0, 0.4229, 0.25], ["In", "4c", 0, 0.6605, 0.25], ["Ga", "4c", 0, 0.8411, 0.25]], "relaxed_in": "r²SCAN", "starting_structure": "a calculated one from the Alexandria database"}, "values": {"log_moment_slope_with_log_volume": 2.4, "hydrostatic_bulk_modulus_GPa": null}, "ground_state": {"method": "r²SCAN", "program": "dft", "energy_above_hull_meV_per_atom": 76, "magnetic_order": "antiferromagnetic"}, "notes_on_the_results": {"notes": ["With 2% less and more volume (steps of 0.02 in ln V), and the shape and atoms relaxed, in the same magnetic order, the pressure changes by +0.46 and −0.42 GPa, which is a bulk modulus of 22.1 GPa. Each 1% of volume changes a by 0.29%, b by 0.46% and c by 0.25%. Since layers, chains and molecules are too easily squeezed without dispersion forces, that modulus can't be trusted, and nor can a slope per GPa, so neither counts as a result.", "The integral of the spin density's size, which is 0.28 μB per atom, changes by −4.88% when squeezed and by +4.72% when stretched, so d ln m/d ln V is 2.40.", "The remaining notes are on the crystal's structure and ground state.", "DFT often gives a metal weak moments that the real one lacks, so this one's may not be real."]}, "run_times": {"this_property": ["r²SCAN relaxation in a fixed cell, 6 runs (20 atoms, 140 k-points, spin-polarised): from 61 s (2 steps) to 4.3 min (4 steps) on 16 vCPUs, summing to 15 min."]}}